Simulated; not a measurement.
{"formula": "La2Si2O7", "space_group": "P-1", "property": "orbital make-up of the electronic states", "method": {"name": "r²SCAN, with Löwdin's projections of the states", "program": "our DFT code", "known_error": "In our tests on 61 crystals, our DFT code and VASP agreed within 0.05 eV on a centre and 1 point on a share nine times in ten, but another choice of orbitals often changes a share by 10 to 60% of itself, and typically moves a centre by 0.1 eV, or by 0.3 for an early metal's d and 0.7 for a metal's p."}, "notes": ["Our DFT code projects the states on free atoms' orbitals, made orthogonal by Löwdin's method, and our own script averages over energy, so counts and shares are approximate.", "A shell's centre is the mean energy of the middle 80% of its filled states, over all its element's atoms, and its marks are the means around their 10% and 90% points. Its count includes its share of the bonds, so a formally empty shell has one too.", "What a shell has below the lowest energy that is counted, as in the 2s bands of N, O and F, is left out, so its count can be short.", "Energies are from the valence-band top, and states are counted down to −12 eV. A shell may have gaps between its marks, so its centre is a mean and needn't be a level. Weight in a distant band can pull a mark far out, and the centre too.", "The shares of the highest filled and the lowest empty state are means over any states that are degenerate with them. Those within 0.3 eV can differ, since a flatter band nearby can outweigh that state.", "The rest of the states lies in shells that aren't named, such as most elements' outer s, or in no orbital, as between the atoms. Most metals' empty p shells aren't projected on, so their neighbours' counts and shares take in part of that weight.", "The d shell of La is wide enough to take in part of the neighbours' states, so its weight in the filled states can be too high.", "The f shell of La is empty in the free atom, so its count is mixed in from other states, and its weight in the filled states depends much on the projection.", "r²SCAN puts the empty f levels of La too low, so their share of the lowest empty states can be too high.", "The remaining notes are on the crystal's structure and ground state.", "The gap in r²SCAN is typically 20 to 30% too narrow, by our tests."], "structure": {"cell": {"a": 6.821, "b": 6.875, "c": 12.517, "alpha": 82.84, "beta": 88.3, "gamma": 88.88}, "sites": [["La", "2i", 0.0809, 0.3337, 0.1558], ["La", "2i", 0.2377, 0.7152, 0.3518], ["La", "2i", 0.3226, 0.2631, 0.8615], ["La", "2i", 0.3693, 0.8672, 0.6394], ["Si", "2i", 0.1625, 0.8141, 0.0885], ["Si", "2i", 0.1634, 0.1942, 0.4118], ["Si", "2i", 0.2268, 0.3956, 0.6068], ["Si", "2i", 0.4301, 0.7844, 0.8962], ["O", "2i", 0.0037, 0.3266, 0.9517], ["O", "2i", 0.0183, 0.8663, 0.6546], ["O", "2i", 0.0608, 0.9815, 0.15], ["O", "2i", 0.0766, 0.4155, 0.7086], ["O", "2i", 0.0926, 0.2833, 0.5242], ["O", "2i", 0.2937, 0.6384, 0.8385], ["O", "2i", 0.2974, 0.3521, 0.3363], ["O", "2i", 0.2995, 0.9035, 0.9827], ["O", "2i", 0.3035, 0.5971, 0.5423], ["O", "2i", 0.3086, 0.6699, 0.1656], ["O", "2i", 0.3072, 0.0053, 0.447], ["O", "2i", 0.3804, 0.3151, 0.045], ["O", "2i", 0.4026, 0.2505, 0.6531], ["O", "2i", 0.4885, 0.9622, 0.804]], "relaxed_in": "r²SCAN", "starting_structure": "a measured one from the Crystallography Open Database"}, "values": {"filled_shells": {"La 5d": {"electrons_per_atom": 1.1, "centre_eV": -2.58, "lower_mark_eV": -4.7, "upper_mark_eV": -0.9}, "La 4f": {"electrons_per_atom": 0.2, "centre_eV": -1.62, "lower_mark_eV": -4.0, "upper_mark_eV": -0.4}, "Si 3p": {"electrons_per_atom": 0.9, "centre_eV": -3.79, "lower_mark_eV": -5.8, "upper_mark_eV": -2.0}, "O 2p": {"electrons_per_atom": 5.0, "centre_eV": -2.16, "lower_mark_eV": -4.9, "upper_mark_eV": -0.5}}, "shares_within_0.3_eV_of_the_valence_band_top_percent": {"O 2p": 94, "La 5d": 2, "La 4f": 1, "Si 3p": 1, "the rest": 2}, "shares_within_0.3_eV_of_the_conduction_band_bottom_percent": {"La 4f": 94, "La 5d": 4, "O 2p": 1, "the rest": 1}, "shares_of_the_highest_filled_state_percent": {"O 2p": 95, "La 4f": 2, "La 5d": 1, "the rest": 2}, "shares_of_the_lowest_empty_state_percent": {"La 4f": 81, "La 5d": 14, "O 2p": 1, "Si 3p": 1, "the rest": 2}}, "ground_state": {"method": "r²SCAN", "program": "our DFT code", "energy_above_hull_meV_per_atom": 0, "magnetic_order": "none"}, "run_times": {"this_property": ["Our DFT code, r²SCAN single point with density of states (44 atoms, 48 k-points, 320-point k-mesh for the density of states): 4.7 min on 16 vCPUs (Intel Xeon)."]}}